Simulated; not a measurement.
{"subject": "Diffusion of one Ir adatom on one layer of pseudomorphic Ir on Ru(0001)", "series": ["Adatoms on one layer of pseudomorphic Ir on Ru(0001), in which the adatom changes", "Ir adatoms on Ru(0001), with a pseudomorphic cap beneath them, in which the cap changes"], "substrate": "The cell has Ir₁₆Ru₄₈ and one adatom, in 10.79 × 10.79 Å at 60°, and is 21.9 Å high. It was cut from the hcp crystal (a = 2.697 Å in r²SCAN+rVV10, and r²SCAN+rVV10's c/a of 1.577), with close-packed rows along x, and its lowest 32 atoms are held. The added element's arrangement is a chosen model, begun on the sites that continue the metal's own stacking, and wasn't compared with others, such as mixed, clustered or misfitted ones. The clean slab was relaxed in each semilocal method, also from one random shake, which found nothing lower by over 0.02 eV. No other reconstruction was tried, whatever the real face does.", "method": {"r²SCAN+rVV10": "Plane-wave PAW in the DFT code, with a cutoff of 570 eV (the middle of a smooth one), 3 × 3 k-points centred on Γ, Gaussian smearing of 0.15 eV extrapolated to zero, and a dipole correction. Spin is collinear, with a free moment. Each site and saddle is converged to 0.03 eV/Å on DFT's own forces, and each saddle's DFT curvature along its path is negative or nearly zero, unless a doubt says otherwise. Forces had an SCF tolerance of 1e-6 eV an atom, which is looser than the default. Each energy had the default, and the program's search for lower electronic states.", "PBEsol": "Converged in the same way at its own lattice constant (-0.2%), with a cutoff of 420 eV. Its points began at r²SCAN+rVV10's, and it had no search of its own for other sites or paths.", "RPBE": "Converged in the same way at its own lattice constant (+1.4%), with a cutoff of 420 eV. Its points began at r²SCAN+rVV10's, and it had no search of its own for other sites or paths.", "search": "The learned potential PET-MAD-S v1.6.0, corrected to this case's 11 r²SCAN+rVV10 points, proposed the structures. From 6 unlike places it found 2 sites and traced 2 paths between sites, and 4 exchanges with one surface atom, of which DFT followed the lowest if it came within about 0.6 eV of the hops. Every energy here is DFT's, but which sites a saddle joins, and the stability of each point in other directions, rest on that corrected potential. An exchange that DFT didn't follow can still end far below the adatom's lowest site.", "left_out": "The energies have no zero-point or thermal part, and no spin–orbit coupling. The cell is neutral, and the surface has no defects but those named."}, "known_errors": ["No measurement on a strained, capped, alloyed or partly covered metal was compared. Against 87 measured barriers on flat faces, mostly of metals, r²SCAN+rVV10's median error is 26% (0.08 eV), more often too high than too low, which misses our mark of 20%. Between cases that share an adatom or a substrate and differ by over 0.1 eV, it has the right order in 169 of 186 pairs, with a mean error of 47% of the mean difference. The measurements have errors too, and those of different laboratories sometimes differ severalfold. On the 67 that all three have, the median errors are 25% in r²SCAN+rVV10, 26% in PBEsol and 19% in RPBE.", "Against 26 measured adsorption energies of metal atoms, nearly all on metals, r²SCAN+rVV10's median error is 26% (0.53 eV; always guessing the measured median gives 15%), and it binds too strongly in 21. That misses our mark of 10%.", "A harder search from other starts, begun on another potential, was made for 24 random cases of this sort. It changed none of 31 barriers by over 0.03 eV, and 2 more had a value in only one of the searches. Rearranged structures are only met by chance, and it met one over 0.1 eV below the usual search's lowest in 1 of those cases. In one its lowest site was 1.6 eV (20%) higher.", "In 15 random cases on flat metals, two more layers with a finer k-mesh and more vacuum changed barriers by a mean of 0.01 eV (2% of their mean size) and at most 0.03 eV, and adsorption energies by a mean of 0.04 eV (1% or less of their mean size) and at most 0.14 eV. In 1 case the larger cell gave no barrier. In one more the two cells' lowest sites were unlike structures, 2.8 eV apart.", "In 11 random cases on flat metals, a wider cell changed barriers by a mean of 0.01 eV (3% of their mean size) and at most 0.07 eV, and adsorption energies by a mean of 0.04 eV (1% of their mean size) and at most 0.11 eV. In one more the two cells' lowest sites were unlike structures, 1.1 eV apart."], "meanings": "An adsorption energy is from the clean slab and the free atom, and is negative where the atom binds. A barrier for hopping is the highest saddle on the lowest route that was found from the adatom's lowest site to a copy of it, less that site's energy. A structure counts as rearranged, and not as a site, if an atom of the slab has left its place, or if the adatom lies over 2 Å below where it would touch the slab from above (by covalent radii).", "energies_eV": {"barrier for hopping, in the easiest direction": {"r²SCAN+rVV10": 0.358, "PBEsol": 0.382, "RPBE": 0.354}, "adsorption energy": {"r²SCAN+rVV10": -5.368, "PBEsol": -6.116, "RPBE": -4.725}}, "agreement_between_methods": ["The barrier for hopping spans 0.028 eV among these 3 methods, or 8% of their mean size.", "The adsorption energy spans 1.391 eV among these 3 methods, or 26% of their mean size.", "They agree on the sign of each energy that more than one of them gives."], "rates_per_second": {"about": "At 25, 100, 250 and 400 °C, for crossing one copy of that saddle from the site that its barrier counts from, by transition-state theory with no tunnelling or recrossing. Every method takes r²SCAN+rVV10's prefactors, which treat the adatom alone, on a held slab, as a quantum harmonic oscillator. The prefactors haven't been checked against measurements, and an error of 0.1 eV in a barrier changes a rate 49-fold at 25 °C and 5.6-fold at 400 °C.", "hopping, in the easiest direction": {"prefactor": "2.4e12, 2.4e12, 2.4e12, 2.4e12 (from vibrations of 2.6, 2.6 and 4.9 THz at the site, and 2.8 and 5.0 THz across the saddle)", "r²SCAN+rVV10": "2.2e6, 3.5e7, 8.6e8, 5.0e9", "PBEsol": "8.5e5, 1.7e7, 5.0e8, 3.3e9", "RPBE": "2.5e6, 4.0e7, 9.4e8, 5.4e9", "fastest_over_slowest": "3, 2.4, 1.9, 1.6"}}, "routes_in_r²SCAN+rVV10": {"barrier for hopping, in the easiest direction": "Routes of this height span the whole plane. On the corrected potential one of them has 2 moves, of 1.6 and 1.6 Å, and advances by (2.7, 0.0) Å."}, "sites_and_saddles_in_r²SCAN+rVV10": {"lowest site": {"place": "an hcp hollow (above an atom of the second layer)", "nearest_neighbours_A": "3 Ir at 2.46", "height_over_the_clean_slab's_outermost_atom_A": 1.88, "most_displaced_atom_of_the_slab": "Ir, by 0.10 Å", "adatom's_Bader_charge_e": -0.07, "adatom's_Hirshfeld_moment_muB": 0.92, "cell's_moment_muB": 1.75, "change_in_the_work_function_eV": -0.49, "atoms_around_the_adatom_A": "Ir 0.00 0.00 0.00; Ir 1.43 -0.82 -1.83; Ir 0.00 1.65 -1.83; Ir -1.43 -0.82 -1.83; Ir 2.72 1.57 -1.88; Ir -2.72 1.57 -1.88; Ir 0.00 -3.14 -1.88; Ru 0.00 0.00 -4.01"}, "saddle of the hop": {"energy_over_the_lowest_site_eV": 0.358, "place": "a bridge", "nearest_neighbours_A": "2 Ir at 2.42", "height_over_the_clean_slab's_outermost_atom_A": 1.96, "most_displaced_atom_of_the_slab": "Ir, by 0.09 Å", "adatom's_Bader_charge_e": -0.06, "adatom's_Hirshfeld_moment_muB": 1.17, "cell's_moment_muB": 1.71, "change_in_the_work_function_eV": -0.5, "adatom's_rough_share_of_the_motion_along_the_path": 0.94, "atoms_around_the_adatom_A": "Ir 0.00 0.00 0.00; Ir 0.66 -1.28 -1.95; Ir -0.77 1.21 -1.95; Ir 1.92 1.11 -1.89; Ir -2.08 -1.20 -1.91; Ir 0.61 3.50 -1.95; Ir 3.33 -1.22 -1.95; Ir -3.47 1.13 -1.96; Ir -0.76 -3.57 -1.96; Ru -0.76 -0.44 -4.10"}, "other site 1": {"energy_over_the_lowest_site_eV": 0.196, "place": "an fcc hollow (above no atom of the second layer)", "nearest_neighbours_A": "3 Ir at 2.48", "height_over_the_clean_slab's_outermost_atom_A": 1.97, "most_displaced_atom_of_the_slab": "Ir, by 0.09 Å", "adatom's_Bader_charge_e": -0.06, "adatom's_Hirshfeld_moment_muB": 0.91, "cell's_moment_muB": 1.57, "change_in_the_work_function_eV": -0.53, "atoms_around_the_adatom_A": "Ir 0.00 0.00 0.00; Ir 1.38 0.80 -1.90; Ir 0.00 -1.60 -1.90; Ir -1.39 0.80 -1.90; Ir 0.00 3.14 -1.97; Ir 2.72 -1.57 -1.97; Ir -2.72 -1.57 -1.97"}}, "clean_surface": {"work_function_eV": {"r²SCAN+rVV10": 5.51, "PBEsol": 5.52, "RPBE": 5.24}, "top_layer's_d_band_centre_from_the_Fermi_level_eV": {"r²SCAN+rVV10": {"Ir": -2.33}}}, "free_atom": {"moment_muB": {"r²SCAN+rVV10": 3.0, "PBEsol": 3.0, "RPBE": 3.0}}, "run_times": ["r²SCAN+rVV10 relaxation of a bulk metal in the DFT code (2 atoms): 12 s on 8 vCPUs (AMD EPYC).", "r²SCAN+rVV10 relaxation of a clean slab (64 atoms): 527 s on 16 vCPUs (AMD EPYC).", "search for sites and paths on the learned potential PET-MAD-S v1.6.0 (65 atoms): 251 s on 8 vCPUs (AMD EPYC).", "r²SCAN+rVV10 single points that steer the search in the DFT code, 2 runs (65 atoms): 200 to 242 s each on 16 vCPUs (AMD EPYC, Intel Xeon).", "search for sites and paths on the learned potential PET-MAD-S v1.6.0, corrected to the DFT points so far, 2 runs (65 atoms): 186 to 220 s each on 8 vCPUs (AMD EPYC).", "r²SCAN+rVV10 points that settle a minimum, and its search for lower states, in the DFT code, 2 runs (65 atoms): 509 to 1,032 s each on 16 vCPUs (AMD EPYC).", "r²SCAN+rVV10 points that settle a saddle, and its search for lower states, in the DFT code (65 atoms): 591 s on 16 vCPUs (AMD EPYC).", "r²SCAN+rVV10 single point of a clean slab, with the search for lower states, in the DFT code (64 atoms): 527 s on 16 vCPUs (AMD EPYC).", "r²SCAN+rVV10 states of a free atom in the DFT code (1 atoms): 242 s on 8 vCPUs (AMD EPYC).", "r²SCAN+rVV10 single points for the adatom's vibrations in the DFT code, 2 runs (65 atoms): 558 to 594 s each on 16 vCPUs (AMD EPYC, Intel Xeon).", "PBEsol relaxation of a bulk metal in the DFT code (2 atoms): 8 s on 8 vCPUs (AMD EPYC).", "PBEsol relaxation of a clean slab, 2 runs (64 atoms): 15 to 178 s each on 16 vCPUs (AMD EPYC).", "PBEsol single point of a clean slab, with the search for lower states, in the DFT code (64 atoms): 186 s on 16 vCPUs (AMD EPYC).", "PBEsol states of a free atom in the DFT code (1 atoms): 30 s on 8 vCPUs (AMD EPYC).", "PBEsol points that settle a minimum, and its search for lower states, in the DFT code, 2 runs (65 atoms): 242 to 378 s each on 16 vCPUs (AMD EPYC).", "PBEsol points that settle a saddle, and its search for lower states, in the DFT code (65 atoms): 740 s on 16 vCPUs (AMD EPYC).", "RPBE relaxation of a bulk metal in the DFT code (2 atoms): 8 s on 8 vCPUs (AMD EPYC).", "RPBE relaxation of a clean slab, 2 runs (64 atoms): 17 to 182 s each on 16 vCPUs (AMD EPYC).", "RPBE single point of a clean slab, with the search for lower states, in the DFT code (64 atoms): 224 s on 16 vCPUs (AMD EPYC).", "RPBE states of a free atom in the DFT code (1 atoms): 49 s on 8 vCPUs (AMD EPYC).", "RPBE points that settle a minimum, and its search for lower states, in the DFT code, 2 runs (65 atoms): 272 to 297 s each on 16 vCPUs (AMD EPYC).", "RPBE points that settle a saddle, and its search for lower states, in the DFT code (65 atoms): 328 s on 16 vCPUs (AMD EPYC)."]}